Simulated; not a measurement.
{"formula": "Ba2PtS3", "space_group": "Immm", "property": "orbital make-up of the electronic states", "method": {"name": "r²SCAN+rVV10, with Löwdin's projections of the states", "program": "our DFT code", "known_error": "In our tests on 61 crystals, our DFT code and VASP agreed within 0.05 eV on a centre and 1 point on a share nine times in ten, but another choice of orbitals often changes a share by 10 to 60% of itself, and typically moves a centre by 0.1 eV, or by 0.3 for an early metal's d and 0.7 for a metal's p."}, "notes": ["Our DFT code projects the states on free atoms' orbitals, made orthogonal by Löwdin's method, and our own script averages over energy, so counts and shares are approximate.", "A shell's centre is the mean energy of the middle 80% of its filled states, over all its element's atoms, and its marks are the means around their 10% and 90% points. Its count includes its share of the bonds, so a formally empty shell has one too.", "Energies are from the Fermi level, and states are counted down to −12 eV, or −17 for Ba 5p and S 3p. A shell may have gaps between its marks, so its centre is a mean and needn't be a level. Weight in a distant band can pull a mark far out, and the centre too.", "Densities of states are of both spins, and are converged to about 5%, except beside narrow peaks and in dips. Those at the Fermi level are averaged over about 0.1 eV, so beside a steep edge they take in its tail.", "The rest of the states lies in shells that aren't named, such as most elements' outer s, or in no orbital, as between the atoms. Most metals' empty p shells aren't projected on, so their neighbours' counts and shares take in part of that weight.", "The empty d shell of Ba is projected on for the shares, and not for the counts.", "The d shell of Ba is wide enough to take in part of the neighbours' states, so its weight at the Fermi level can be too high.", "These states are calculated without spin–orbit coupling, which would split Ba 5p and Pt 5d."], "caution": "The crystal's structure or ground state is in some doubt; see the notes after the results.", "values": {"filled_shells": {"Ba 5p": {"electrons_per_atom": 6.0, "centre_eV": -12.15, "lower_mark_eV": -13.1, "upper_mark_eV": -11.1}, "Pt 5d": {"electrons_per_atom": 8.8, "centre_eV": -2.64, "lower_mark_eV": -4.8, "upper_mark_eV": -0.5}, "S 3p": {"electrons_per_atom": 5.1, "centre_eV": -2.27, "lower_mark_eV": -5.0, "upper_mark_eV": -0.5}}, "states_at_the_fermi_level_per_eV_per_atom": 0.36, "mean_states_per_eV_per_atom_in_ranges_from_the_fermi_level": {"−1.5 to 0 eV": 0.99, "−0.3 to 0 eV": 0.78, "0 to 0.3 eV": 0.19, "0 to 1.5 eV": 0.085}, "shares_at_the_fermi_level_percent": {"Pt 5d": 43, "S 3p": 41, "Ba 5d": 6, "the rest": 10}, "states_at_the_fermi_level_per_eV_per_atom_of_its_element": {"Ba 5d": 0.06, "Pt 5d": 0.93, "S 3p": 0.29}}, "structure": {"cell": {"a": 4.388, "b": 4.711, "c": 15.474}, "sites": [["Ba", "4i", 0, 0, 0.3557], ["Pt", "2a", 0, 0, 0], ["S", "2d", 0.5, 0, 0.5], ["S", "4i", 0, 0, 0.1544]], "relaxed_in": "r²SCAN+rVV10", "starting_structure": "a calculated one from the Open Quantum Materials Database"}, "ground_state": {"method": "r²SCAN+rVV10", "program": "our DFT code", "energy_above_hull_meV_per_atom": 90, "magnetic_order": "ferromagnetic", "kind_of_order_is_decided_in_this_method": false}, "notes_on_the_results": {"notes": ["Within 1.5 eV of the Fermi level the density of states, per eV and atom and averaged over about 0.1 eV, is highest (1.37) at −1.05 eV. It stays above half of that from −2.58 to −0.12 eV, which reaches beyond those 1.5 eV. Within 1.5 eV of the Fermi level it is lowest (0.057) at +1.10 eV.", "The remaining notes are on the crystal's structure and ground state.", "The magnetic order is undecided, since no order with opposed spins was tried. DFT often gives a metal weak moments that the real one lacks, so this one's may not be real.", "The moments vanish in a run with spin–orbit coupling, so the magnetic order that is given may exist only without it."]}, "run_times": {"this_property": ["Our DFT code, r²SCAN+rVV10 single point with density of states, 4 runs (6 atoms, 16×16×16 k-mesh for the density of states, spin-polarised): from 39 s (9×9×9 k-mesh) to 2.4 min (13×13×13 k-mesh) on 16 vCPUs, summing to 5.9 min.", "Of these, the runs added for the analysis of the shells (methods run: r²SCAN+rVV10) used 46 vCPU-minutes.", "Of these, the runs added for the analysis of the Fermi level (methods run: r²SCAN+rVV10) used 48 vCPU-minutes.", "A calculation may also rest on runs that weren't added for it."]}}